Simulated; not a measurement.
{"formula": "AgSnSbS4", "space_group": "Imma", "property": "Bader charges", "method": {"name": "r²SCAN, with Bader's analysis of the density", "program": "our DFT code", "known_error": "In our tests on over 100 crystals, our DFT code's and VASP's mean charges of an element differed by 0.01 e in the median, and by about 0.3 e at most, in perchlorates, where our DFT code's match a calculation with all the electrons."}, "notes": ["A Bader charge is not an oxidation state: in a salt it's usually smaller, and in an alloy it also counts how the atoms share the space.", "Our own script averages the atoms' charges, and gives any maximum of the density on a bond between two like atoms of a non-metal or metalloid to those atoms.", "The values leave out spin–orbit coupling.", "The remaining notes are on the crystal's structure and ground state.", "r²SCAN puts Cu's and Ag's filled d levels too high, so such a compound's gap is typically 0.6 to 1.1 eV too narrow, and can close."], "structure": {"cell": {"a": 7.741, "b": 7.839, "c": 11.047}, "sites": [["Ag", "4e", 0, 0.25, 0.6237], ["Sn", "4c", 0.25, 0.25, 0.25], ["Sb", "4a", 0, 0, 0], ["S", "8h", 0, 0.0237, 0.2504], ["S", "8i", 0.2458, 0.25, 0.0198]], "relaxed_in": "r²SCAN", "starting_structure": "a calculated one from the Alexandria database"}, "values": {"mean_charges_e": {"Ag": 0.49, "Sn": 1.68, "Sb": 1.3, "S": -0.87}, "mean_basin_volumes_Å3": {"Ag": 23.4, "Sn": 15.2, "Sb": 20.3, "S": 27.2}}, "ground_state": {"method": "r²SCAN", "program": "our DFT code", "energy_above_hull_meV_per_atom": 45, "magnetic_order": "none"}, "run_times": {"this_property": ["Our DFT code, r²SCAN single point with Bader charges (14 atoms, 300 k-points): 10 s on 16 vCPUs (AMD EPYC)."]}}